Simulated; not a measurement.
{"material": "amorphous Hf₀.₈Y₀.₂O₁.₉ on monolayer WS₂", "family": "amorphous insulators on monolayer channels", "design": {"channel": "WS2", "host": "Hf", "guest": "Y", "share": 0.2, "nitrogen": 0}, "what": "one cell of amorphous Hf₀.₈Y₀.₂O₁.₉", "formula": "Hf24Y6O57", "method": "Quenched from the melt with the learned potential PET-MAD, which also gave the vibrations, and relaxed with its cell in r²SCAN (our DFT code). The gap with vibrations is from one snapshot, so its difference from the gap at rest is noisy. A gap is at Γ. It passes over one filled level for every 20 anions, and up to as many empty ones that are spread over fewer than ten atoms. The optical permittivity is from r²SCAN in VASP.", "check_against_measurements": {"summary": "This method failed its check, against 20 barriers for holes by photoemission on MoS₂ and WS₂ of one or more layers. A change of insulator was 1.31 eV off (root mean square), where 0.5 was allowed and predicting no change gives 1.28. The values were 1.0 eV off, and the worst, one each of TiO₂ and ZnO, 2.5 eV. Three changes of channel on silica were 0.95 eV off, against 0.57. Six conduction edges by internal photoemission were from 0.4 eV too low to 1.4 eV too high. These figures are from before hydrogen was tethered to the anions in the melt. The channel's gap, which the barrier for electrons subtracts, is unchecked, as are the density, the permittivity and the bonds.", "properties": {}}, "caveats": ["By our own rule, a cell is partly crystallised if its cations' strongest Bragg peak is over half a perfect crystal's. Glassy ones have 0.15 to 0.4 of it, and some lie between.", "The hybrid's gaps of these glasses can miss those of real films by about 2 eV either way. Silica's is 9.9 eV against a measured 8.9 (Afanas'ev and Stesmans, 2000)."], "quench_ps": 14.4, "partly_crystallised": true, "density_g_cm3": 8.014, "optical_permittivity_zz": 3.833, "gap_ev": {"r2scan": 4.673, "hse06": 5.712, "dielectric_dependent_pbe0": 6.562, "dielectric_dependent_pbe0_with_vibrations": 6.389}, "cations": {"Hf": {"anions_around": 6.042, "median_bond_angstrom": 2.083}, "Y": {"anions_around": 6.667, "median_bond_angstrom": 2.287}}, "largest_force_left_ev_angstrom": 0.036, "structure_from_learned_potential": {"lattice_angstrom": [[10.58, 0.0, 0.0], [0.0, 10.58, 0.0], [0.0, 0.0, 10.58]], "sites_fractional": [["O", 0.2761, 0.6387, 0.6353], ["O", 0.0726, 0.4082, 0.4989], ["Hf", 0.2231, 0.4297, 0.3724], ["O", 0.8786, 0.6184, 0.1225], ["Hf", 0.8756, 0.0582, 0.2184], ["O", 0.9917, 0.0574, 0.0702], ["Hf", 0.4938, 0.5651, 0.2283], ["O", 0.114, 0.3854, 0.7809], ["O", 0.8507, 0.3192, 0.5282], ["Hf", 0.9255, 0.6758, 0.2968], ["O", 0.8184, 0.7766, 0.4322], ["O", 0.5822, 0.4818, 0.6372], ["Hf", 0.5133, 0.268, 0.2075], ["O", 0.3364, 0.6115, 0.3643], ["Hf", 0.968, 0.4321, 0.6644], ["O", 0.4731, 0.1304, 0.0697], ["O", 0.9533, 0.5817, 0.7913], ["O", 0.8546, 0.9295, 0.6518], ["O", 0.4952, 0.7491, 0.5508], ["O", 0.5776, 0.5736, 0.4053], ["O", 0.8955, 0.2856, 0.7591], ["O", 0.8856, 0.7976, 0.9111], ["O", 0.9568, 0.3865, 0.0196], ["O", 0.1024, 0.5677, 0.2728], ["O", 0.3212, 0.8966, 0.273], ["Hf", 0.6651, 0.1013, 0.9574], ["Hf", 0.9763, 0.926, 0.4938], ["Y", 0.0181, 0.217, 0.9203], ["Hf", 0.8651, 0.7334, 0.7131], ["O", 0.3464, 0.4025, 0.5083], ["O", 0.9949, 0.1142, 0.5737], ["O", 0.4558, 0.4545, 0.8488], ["Hf", 0.3067, 0.7265, 0.959], ["O", 0.0656, 0.7957, 0.3549], ["O", 0.629, 0.7093, 0.2191], ["O", 0.1789, 0.248, 0.3504], ["Y", 0.2475, 0.0548, 0.3832], ["Hf", 0.2016, 0.8036, 0.6651], ["Y", 0.3218, 0.0712, 0.8788], ["O", 0.5485, 0.0371, 0.8136], ["Hf", 0.4711, 0.9606, 0.1588], ["Hf", 0.7427, 0.7617, 0.0649], ["O", 0.0368, 0.0465, 0.3403], ["O", 0.8279, 0.5129, 0.3402], ["O", 0.6018, 0.948, 0.5427], ["O", 0.3518, 0.908, 0.0142], ["O", 0.378, 0.3953, 0.2389], ["O", 0.3753, 0.6781, 0.1327], ["Hf", 0.2764, 0.3804, 0.8665], ["O", 0.2341, 0.5475, 0.961], ["O", 0.6611, 0.1767, 0.6041], ["Hf", 0.9961, 0.2371, 0.4234], ["O", 0.4552, 0.7235, 0.8369], ["O", 0.7156, 0.1504, 0.1454], ["Hf", 0.2172, 0.7322, 0.258], ["O", 0.6248, 0.9119, 0.0411], ["O", 0.6827, 0.6092, 0.9666], ["O", 0.8665, 0.8577, 0.1841], ["O", 0.0211, 0.7653, 0.6074], ["O", 0.1322, 0.7693, 0.0856], ["O", 0.6749, 0.7443, 0.7327], ["O", 0.8105, 0.0561, 0.4084], ["O", 0.8283, 0.078, 0.8653], ["Hf", 0.0361, 0.9008, 0.9699], ["O", 0.6276, 0.2919, 0.3686], ["Y", 0.5392, 0.2863, 0.7319], ["O", 0.6016, 0.4292, 0.1496], ["Hf", 0.6307, 0.7863, 0.4136], ["O", 0.3455, 0.9206, 0.7181], ["Y", 0.0284, 0.5708, 0.9777], ["O", 0.2248, 0.2428, 0.9764], ["O", 0.6023, 0.9363, 0.3036], ["O", 0.1157, 0.026, 0.8571], ["O", 0.1529, 0.7774, 0.8497], ["Hf", 0.5833, 0.588, 0.8173], ["Hf", 0.8322, 0.1241, 0.6767], ["Y", 0.8111, 0.4016, 0.1553], ["Hf", 0.4225, 0.5691, 0.5423], ["O", 0.1717, 0.9392, 0.5314], ["Hf", 0.6285, 0.0988, 0.4277], ["O", 0.9113, 0.2515, 0.2587], ["O", 0.351, 0.2357, 0.7578], ["O", 0.644, 0.2728, 0.901], ["O", 0.8243, 0.5614, 0.6007], ["Hf", 0.5292, 0.8778, 0.7055], ["O", 0.4502, 0.1185, 0.321], ["Hf", 0.7205, 0.4494, 0.4822]]}, "structure_after_r2scan": {"lattice_angstrom": [[10.646, 0.077, 0.083], [0.077, 10.406, -0.069], [0.083, -0.069, 10.718]], "sites_fractional": [["O", 0.2759, 0.6457, 0.6324], ["O", 0.0745, 0.4104, 0.5033], ["Hf", 0.2247, 0.4305, 0.377], ["O", 0.881, 0.6146, 0.1205], ["Hf", 0.8794, 0.0604, 0.2169], ["O", 0.9946, 0.0586, 0.0679], ["Hf", 0.4951, 0.567, 0.2312], ["O", 0.1113, 0.3991, 0.787], ["O", 0.8525, 0.3204, 0.5311], ["Hf", 0.9281, 0.6727, 0.293], ["O", 0.8195, 0.7775, 0.4273], ["O", 0.5825, 0.4827, 0.6357], ["Hf", 0.5147, 0.2678, 0.2133], ["O", 0.3375, 0.615, 0.3667], ["Hf", 0.9666, 0.435, 0.6649], ["O", 0.4781, 0.1305, 0.076], ["O", 0.9404, 0.5816, 0.7939], ["O", 0.8487, 0.9305, 0.6476], ["O", 0.4955, 0.7529, 0.5483], ["O", 0.5792, 0.575, 0.4052], ["O", 0.9, 0.2864, 0.758], ["O", 0.8839, 0.7996, 0.9126], ["O", 0.9548, 0.3801, 0.0189], ["O", 0.1053, 0.5646, 0.2755], ["O", 0.3207, 0.8968, 0.2713], ["Hf", 0.6651, 0.1038, 0.9556], ["Hf", 0.9763, 0.9234, 0.4914], ["Y", 0.0168, 0.2119, 0.9158], ["Hf", 0.8609, 0.7359, 0.7132], ["O", 0.3483, 0.4028, 0.5092], ["O", 0.9915, 0.1128, 0.5705], ["O", 0.4494, 0.4573, 0.843], ["Hf", 0.3069, 0.722, 0.9619], ["O", 0.0645, 0.7953, 0.3536], ["O", 0.6304, 0.7097, 0.2184], ["O", 0.1801, 0.2481, 0.3513], ["Y", 0.2493, 0.0537, 0.3866], ["Hf", 0.1965, 0.8095, 0.6718], ["Y", 0.3211, 0.0674, 0.879], ["O", 0.5471, 0.0374, 0.8148], ["Hf", 0.4719, 0.9568, 0.1575], ["Hf", 0.7451, 0.7595, 0.0645], ["O", 0.0381, 0.0465, 0.34], ["O", 0.8286, 0.5127, 0.3399], ["O", 0.6054, 0.9493, 0.5433], ["O", 0.3529, 0.9073, 0.0155], ["O", 0.3793, 0.3968, 0.2434], ["O", 0.3781, 0.6774, 0.1328], ["Hf", 0.2733, 0.379, 0.8661], ["O", 0.2343, 0.5423, 0.9715], ["O", 0.6619, 0.1812, 0.6021], ["Hf", 0.9973, 0.238, 0.4232], ["O", 0.453, 0.7232, 0.8365], ["O", 0.7259, 0.1574, 0.1366], ["Hf", 0.2179, 0.7306, 0.258], ["O", 0.6267, 0.912, 0.0415], ["O", 0.6792, 0.6095, 0.9667], ["O", 0.8694, 0.8583, 0.1803], ["O", 0.0199, 0.766, 0.6114], ["O", 0.1341, 0.7683, 0.0885], ["O", 0.6712, 0.744, 0.7341], ["O", 0.809, 0.0557, 0.4023], ["O", 0.827, 0.0793, 0.8623], ["Hf", 0.036, 0.8951, 0.9728], ["O", 0.6329, 0.2944, 0.3684], ["Y", 0.5343, 0.2848, 0.7304], ["O", 0.6015, 0.4288, 0.1511], ["Hf", 0.6331, 0.7874, 0.4122], ["O", 0.3446, 0.9215, 0.7182], ["Y", 0.0283, 0.5634, 0.9707], ["O", 0.2209, 0.2384, 0.9722], ["O", 0.6007, 0.9378, 0.3038], ["O", 0.1158, 0.0143, 0.8536], ["O", 0.1537, 0.7657, 0.8546], ["Hf", 0.5833, 0.5862, 0.8181], ["Hf", 0.83, 0.1268, 0.6752], ["Y", 0.8104, 0.3968, 0.1558], ["Hf", 0.4237, 0.5718, 0.5422], ["O", 0.1712, 0.9372, 0.5311], ["Hf", 0.6287, 0.0998, 0.4289], ["O", 0.9145, 0.2539, 0.2623], ["O", 0.3472, 0.2323, 0.7564], ["O", 0.6405, 0.2756, 0.895], ["O", 0.8239, 0.5659, 0.5988], ["Hf", 0.5279, 0.8776, 0.7028], ["O", 0.451, 0.1232, 0.3284], ["Hf", 0.7217, 0.45, 0.4818]]}, "run_times": ["r²SCAN and HSE06 on the channel in our DFT code, 2 runs (3 to 12 atoms): 22 to 28 s each on 16 vCPUs (AMD EPYC, Intel Xeon).", "melt, quench and vibrations of the glass with PET-MAD, 6 runs (87 atoms): 1,227 to 1,283 s each on 4 vCPUs (AMD EPYC).", "r²SCAN relaxation of the glass in our DFT code, 6 runs (87 atoms): 89 to 566 s each on 16 vCPUs (AMD EPYC, Intel Xeon).", "levels of the glass in our DFT code, once with HSE06 and twice with dielectric-dependent PBE0, 6 runs (87 atoms): 328 to 394 s each on 16 vCPUs (AMD EPYC).", "melt and quench of the film with PET-MAD, 16 runs (128 atoms): 2,084 to 2,881 s each on 4 vCPUs (AMD EPYC).", "relaxation of the sheet on the film with PET-MAD and D3, 16 runs (164 atoms): 199 to 629 s each on 4 vCPUs (AMD EPYC, Intel Xeon).", "r²SCAN+rVV10 relaxation of the stack in our DFT code, 16 runs (164 atoms): 78 to 240 s each on 16 vCPUs (AMD EPYC, Intel Xeon)."]}